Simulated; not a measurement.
{"formula": "MgSO4", "space_group": "Cmcm", "property": "point defect", "of": {"defect": "Sc on Mg's site"}, "method": {"name": "HSE06 supercell at one k-point, with the atoms held where r²SCAN left them after a search in PBEsol, and corrected for its size", "program": "VASP 6.6.1, with our DFT code for the band gap and the permittivities, and pydefect 0.10.1 for the correction", "known_error": "Twenty donors' levels were 0.13 eV from measured ones on average, but the eight deeper than 0.1 eV were 0.3 off and the worst 1.2."}, "notes": ["Charges from +1 to −3 were calculated, in a supercell of 96 atoms whose images lie 10.4 Å apart. There, at one mean-value k-point, away from Γ, VASP relaxed 19 defect structures with PBEsol, and then, with r²SCAN, the best at each charge that the defect held. A relaxation stops, often at its first step in the second functional, once it is predicted to gain under 4 meV more in the first or 8 meV in the second, and that gain is counted. One that runs out of steps may have up to 50 meV left. The size correction (after Kumagai and Oba) uses a static permittivity of 5.0 to 8.6 by axis.", "Where Sc has a partly filled d or f shell, its levels are less sure, since its structures and spins are r²SCAN's, and a hybrid too can misplace such a shell.", "Only the nearest neighbours are listed, so longer bonds may be left out.", "The remaining notes are on the crystal's structure and ground state.", "The gap in r²SCAN is typically 20 to 30% too narrow, by our tests."], "caution": "Some of these results are doubtful; see the notes after them.", "structure": {"cell": {"a": 5.184, "b": 7.899, "c": 6.464}, "sites": [["Mg", "4a", 0, 0, 0], ["S", "4c", 0, 0.351, 0.25], ["O", "8f", 0, 0.2493, 0.0621], ["O", "8g", 0.2346, 0.4622, 0.25]], "relaxed_in": "r²SCAN", "starting_structure": "a measured one from the Crystallography Open Database"}, "values": {"host_band_gap_eV": 7.79, "stable_charges": [1, 0, -1, -3], "transition_levels": [{"charges": "+1/0", "above_valence_band_eV": 5.3, "below_conduction_band_eV": 2.49}, {"charges": "0/-1", "above_valence_band_eV": 5.56, "below_conduction_band_eV": 2.23}, {"charges": "-1/-3", "above_valence_band_eV": 7.32, "below_conduction_band_eV": 0.47}]}, "ground_state": {"method": "r²SCAN", "program": "our DFT code", "energy_above_hull_meV_per_atom": 0, "magnetic_order": "none"}, "notes_on_the_results": {"notes": ["VASP then ran HSE06 on five of the defect's structures and on the perfect cell, with the atoms held. Those are the states that were stable in r²SCAN or might become so, and the hybrid hasn't tested any other charge. The valence-band top is the perfect cell's highest level, moved by r²SCAN's step from its k-point to the true top, and the gap of 7.8 eV is HSE06's by our DFT code.", "As the Fermi level rises through the gap, the defect's charge goes from +1 to 0, then −1, then −3. (+1/0) lies 5.30 eV above the valence-band top and 2.49 eV below the conduction-band bottom. (0/−1) lies 5.56 eV above the valence-band top and 2.23 eV below the conduction-band bottom. (−1/−3) lies 7.32 eV above the valence-band top and 0.47 eV below the conduction-band bottom. It takes more than one electron at once (negative U), and there the charge −2 lies 0.85 eV higher.", "Counting from the valence-band top, the study from r²SCAN's energies, in the same gap, has (+1/−1) at 5.28 eV; (−1/−3) at 7.18 eV.", "At a charge of +1, it has 6 O at 2.05 to 2.15 Å, where Mg had 6 O at 2.01 to 2.14 Å. At a charge of 0, with one unpaired electron and 95% of the atoms' spin on one Sc, it has 6 O at 2.16 to 2.25 Å, where Mg had 6 O at 2.01 to 2.14 Å. At a charge of −1, it has 4 O at 1.80 to 2.31 Å, where Mg had 6 O at 2.01 to 2.14 Å (of which 2 O are now 2.22 to 2.76 Å away), and lies 0.6 Å off the site, and one O atom has moved 0.8 Å off its site. At a charge of −3, it has 2 O at 1.85 Å, where Mg had 6 O at 2.01 to 2.14 Å (of which 4 O are now 2.25 to 2.55 Å away), and lies 0.7 Å off the site, and one O atom has moved 1.5 Å off its site.", "At a charge of −3, HSE06 leaves a force of 1.0 eV/Å, net of any in the perfect cell, on an atom, so that state might gain up to some tenths of an eV by relaxing.", "In the study in r²SCAN, the last electron at a charge of −3 is bound hardly more deeply, if at all, than one that traps itself in the perfect crystal, which gains 1.67 eV with its self-interaction avoided. So it may belong or pass to the host, and that charge may not be stable. HSE06 often makes so wide a gap too narrow, by a few tenths of an eV or, in the widest, by over 2 eV, so levels may lie further from one edge or both than is given, and one just inside the true gap may be missed."]}, "run_times": {"this_property": ["Our DFT code, r²SCAN single point (12 atoms, 72 k-points): 6 s on 4 vCPUs (AMD EPYC).", "Our DFT code, HSE06 single point with band energies (12 atoms, 48 k-points, bands at 1 k-point): 16 s on 16 vCPUs (AMD EPYC).", "Our DFT code, r²SCAN single point with band energies (12 atoms, 180 k-points, bands at 4 k-points): 10 s on 4 vCPUs (AMD EPYC).", "Our DFT code, r²SCAN DFPT Γ-point phonons, permittivity and Born charges with their ground state (12 atoms, 72 k-points, further k-points of its own for the field's response): 17 s on 16 vCPUs (AMD EPYC).", "pydefect, finite-size charge corrections, 24 runs: 2 to 4 s each on 4 vCPUs, summing to 61 s.", "Its runs, timed or not, include those on the perfect crystal, and the semilocal search for the defect's structures."]}}